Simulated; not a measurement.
{"formula": "LaZr2Fe9", "space_group": "R-3m", "property": "magnetic ground state among collinear orders", "method": {"name": "r²SCAN", "program": "dft", "known_error": "On metals of V to Ni other than oxides and halides in our tests, it told rightly whether a magnet has a net moment or is an antiferromagnet in 82 of 96, made strong magnets' net moments 14% too large on average, and gave moments to 13 of 22 that have no magnetic order. Its competing phases and elements may have used any of our builds. Put on one zero, their energies agreed within 0.13 meV per atom in nine of ten, but about one magnetic run in fifty ended in another state."}, "notes": ["The moments are spins alone, and a site's is that within a sphere whose radius is about 0.4 of its atom's shortest bond.", "A label such as Fe1 counts that element's sites, in the structure's order.", "Moments that are too large can reverse the polarisation's sign, as they do in iron.", "r²SCAN puts the magnetic metals Cr, Fe and Co too low in energy beside many of their compounds, so one that has been made can seem unstable, most of all where that element is among its competing phases.", "In our tests r²SCAN made most magnetic metals' net moments too large, a few by over half. A weak moment can be several times too large, and even a large one may not be real."], "caution": "Some of these results are doubtful; see the notes after them.", "structure": {"cell": {"a": 5.078, "c": 24.382}, "sites": [["La", "3a", 0, 0, 0], ["Zr", "6c", 0, 0, 0.1431], ["Fe", "3b", 0, 0, 0.5], ["Fe", "6c", 0, 0, 0.3328], ["Fe", "18h", 0.1662, 0.8338, 0.2479]], "relaxed_in": "r²SCAN", "starting_structure": "a guess, made by putting other elements into a known structure and scaling its cell"}, "values": {"magnetic_order": "ferrimagnetic", "kind_of_order_is_decided_in_this_method": true, "net_moment_μB_per_formula_unit": 18.42, "magnetisation_T": 1.18, "site_moments_μB": {"La": -0.32, "Zr": -0.8, "Fe1": 2.39, "Fe2": 2.73, "Fe3": 2.58}, "spin_polarisation_at_fermi_level_percent": -43, "list_of_orders": [{"order": "parallel spins on Fe1, Fe2 and Fe3 with Zr opposed", "energy_meV_per_magnetic_atom": 0}, {"order": "spins opposed in none of the Fe1–Fe3 pairs at 2.47 Å, none of the Fe3–Fe3 pairs at 2.53 Å, none of the Fe2–Fe3 pairs at 2.53 Å and all at 2.56 Å", "energy_meV_per_magnetic_atom": 96}, {"order": "spins opposed in none of the Fe1–Fe3 pairs at 2.47 Å, none of the Fe3–Fe3 pairs at 2.53 Å, all of the Fe2–Fe3 pairs at 2.53 Å and none at 2.56 Å", "energy_meV_per_magnetic_atom": 100}, {"order": "spins opposed in all of the Fe1–Fe3 pairs at 2.47 Å, none of the Fe3–Fe3 pairs at 2.53 Å, all of the Fe2–Fe3 pairs at 2.53 Å and none at 2.56 Å", "energy_meV_per_magnetic_atom": 279}]}, "ground_state": {"method": "r²SCAN", "program": "dft", "energy_above_hull_meV_per_atom": 63}, "notes_on_the_results": {"notes": ["By their coarse meshes of k-points, the list's energies can be several meV off.", "The polarisation is averaged over about 0.1 eV, and is negative since it favours the minority spin.", "This is the lowest state found from 21 collinear starts. The list's distances and energies, per Fe, are from rougher runs with fewer k-points, on the structure relaxed from parallel spins. With the two compared states relaxed and with the full k-points, the best other state whose large spins aren't parallel lies 89 meV per Fe higher. The list leaves out further states, from +140 up."]}}